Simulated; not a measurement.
{"material": "K(110) on WB(110) (α-MoB structure)", "family": "metal films on borides", "design": {"metal": "K(110)", "substrate": "WB(110)"}, "interface": "K(110) on WB(110) (α-MoB structure)", "metal_structure": "bcc", "model": "A clean film on a clean face, at 0 K. It is strained to a common cell with at least six of its atoms to a layer, and never to a smaller one or a multiple of that, even where the two lattices match, so it usually meets the face at many different sites. The work of adhesion is the work to part them, or twice the metal's surface energy if that is less. The contact angle follows from it by the Young–Dupré equation.", "method": "r²SCAN+rVV10 with PAW at 450 eV, in the DFT code. The learned potential PET-MAD searched for the face's reconstruction and the film's placing, and DFT relaxed the lowest that it found, with the ceramic's lower half held and the film's outer layers rigid. There is no dipole correction. Each material's crystal and surface energy, and an insulator's band edges, were calculated once beforehand, and aren't among this design's timed runs.", "check_against_measurements": {"summary": "The work of adhesion was compared with published wetting, mostly read at second hand (Samsonov 1973, Passerone 2006 and 2007, and others). Nearly all is of liquid drops, whose works were divided by 0.78, the median ratio of the liquids' measured tensions to the calculated surface energies. On 18 pairs, changes were 1.21 J/m² off, against 1.36 for predicting none. All 18 were calculated to wet fully, though 13 were measured at over 90°, perhaps on oxidised faces. Each value is then twice the metal's surface energy, whatever the substrate. With one disputed pair, Cu on TiB₂, the method is no better than predicting no change. The height is unchecked. Those pairs are all on TiB₂, ZrB₂ and HfB₂, so the other borides are unchecked, as are films of Sb, Bi and compounds.", "properties": {"work of adhesion": {"bar": "missed, with an error in a change of 1.21 J/m² where at most 0.45 was allowed, and 55% of signs right where 80% were needed", "least_change_taken_as_resolved": "1.3 J/m²"}}}, "known_limit": "The work to part is the strained film's, while the metal's surface energy is the unstrained one. The contact angle, the cap on the work of adhesion and any interface energy therefore mix the two, and may be biased where the strain changes the film's area by over 5%, as it does in this cell. The size of that bias wasn't calculated.", "caution": "Some of these results are doubtful; see the notes after them.", "work_of_adhesion_J_per_m2": 0.26, "work_to_part_J_per_m2": 1.19, "work_to_part_before_sides_relax_J_per_m2": 1.24, "work_to_part_by_PET_MAD_J_per_m2": 0.92, "given_back_as_sides_relax_J_per_m2": {"film": 0.03, "ceramic": 0.02}, "contact_angle_degrees": 0, "metal_surface_energy_J_per_m2": 0.13, "ceramic_surface_energy_mean_of_both_faces_J_per_m2": 2.87, "first_layer_above_highest_ceramic_atom_angstrom": 2.5, "first_layer_to_nearest_ceramic_atom": {"K–W": {"least_angstrom": 3.36, "mean_angstrom": 3.42, "film_atoms": 8, "film_atoms_near_the_least": 8, "near_means_within_angstrom": 0.35}, "K–B": {"least_angstrom": 3.02, "mean_angstrom": 3.16, "film_atoms": 8, "film_atoms_near_the_least": 7, "near_means_within_angstrom": 0.35}}, "in_the_top_angstrom_of_a_cell_of_the_bare_face": "4 B and 2 W", "area_angstrom2": 149.0, "film_principal_strains": [-0.0095, -0.0537], "angle_as_laid_between_film_shortest_in_plane_bond_and_face_shortest_repeat_degrees": 0.0, "k_mesh": [6, 1, 1], "crystals": ["WB is indexed in I41/amd, with a = 3.124 Å, c = 16.869 Å, as DFT relaxed it. It started from the Crystallography Open Database's entry 9008954, which PET-MAD relaxed first."], "structure_relaxed_by_PET_MAD": {"cell_angstrom": [[-1.119, 4.273, 0.0], [-32.637, -8.547, 0.0], [0.0, 0.0, 32.911]], "elements": ["W", "W", "W", "W", "W", "W", "W", "W", "B", "B", "B", "B", "B", "B", "B", "B", "W", "W", "W", "W", "W", "W", "W", "W", "B", "B", "B", "B", "B", "B", "B", "B", "W", "W", "W", "W", "W", "W", "W", "W", "B", "B", "B", "B", "B", "B", "B", "B", "W", "W", "W", "W", "W", "W", "W", "W", "B", "B", "B", "B", "B", "B", "B", "B", "W", "W", "W", "W", "W", "W", "W", "W", "B", "B", "B", "B", "B", "B", "B", "B", "W", "W", "W", "W", "W", "W", "W", "W", "B", "B", "B", "B", "B", "B", "B", "B", "W", "W", "W", "W", "W", "W", "W", "W", "B", "B", "B", "B", "B", "B", "B", "B", "W", "W", "W", "W", "W", "W", "W", "W", "B", "B", "B", "B", "B", "B", "B", "B", "K", "K", "K", "K", "K", "K", "K", "K", "K", "K", "K", "K", "K", "K", "K", "K", "K", "K", "K", "K", "K", "K", "K", "K", "K", "K", "K", "K", "K", "K", "K", "K"], "positions_angstrom": [[-24.491, -2.986, 5.686], [-32.091, -7.26, 5.686], [-8.173, 1.287, 5.686], [-15.772, -2.986, 5.686], [-17.98, -1.284, 5.686], [-25.58, -5.558, 5.686], [-1.662, 2.989, 5.686], [-9.262, -1.284, 5.686], [-18.068, -3.57, 5.5], [-26.786, -3.57, 5.5], [-1.749, 0.703, 5.5], [-10.468, 0.703, 5.5], [-23.286, -4.975, 5.501], [-32.004, -4.975, 5.501], [-6.967, -0.702, 5.501], [-15.686, -0.702, 5.501], [-21.85, -3.428, 6.635], [-29.45, -7.702, 6.635], [-5.532, 0.845, 6.635], [-13.131, -3.428, 6.635], [-20.624, -0.843, 6.636], [-28.224, -5.117, 6.636], [-4.306, 3.43, 6.636], [-11.905, -0.843, 6.636], [-19.586, -2.877, 6.113], [-28.305, -2.877, 6.113], [-3.267, 1.396, 6.113], [-11.986, 1.396, 6.113], [-21.764, -5.667, 6.105], [-30.483, -5.667, 6.105], [-5.445, -1.394, 6.105], [-14.164, -1.394, 6.105], [-23.933, -5.141, 7.755], [-32.652, -5.141, 7.755], [-7.615, -0.868, 7.755], [-16.333, -0.868, 7.755], [-17.424, -3.406, 7.755], [-26.142, -3.406, 7.755], [-1.105, 0.868, 7.755], [-9.824, 0.868, 7.755], [-18.682, -1.468, 7.761], [-26.282, -5.741, 7.761], [-2.363, 2.806, 7.761], [-9.963, -1.468, 7.761], [-23.794, -2.806, 7.761], [-31.393, -7.08, 7.761], [-7.475, 1.467, 7.761], [-15.075, -2.806, 7.761], [-21.264, -5.568, 8.805], [-29.982, -5.568, 8.805], [-4.945, -1.295, 8.805], [-13.664, -1.295, 8.805], [-20.092, -2.978, 8.805], [-27.692, -7.252, 8.805], [-3.774, 1.295, 8.805], [-11.374, -2.978, 8.805], [-18.868, -4.941, 8.805], [-27.587, -4.941, 8.805], [-2.549, -0.668, 8.805], [-11.268, -0.668, 8.805], [-22.488, -3.606, 8.805], [-30.088, -7.879, 8.805], [-6.17, 0.668, 8.805], [-13.769, -3.606, 8.805], [-24.457, -2.988, 9.961], [-32.056, -7.263, 9.962], [-8.14, 1.286, 9.961], [-15.739, -2.987, 9.961], [-18.019, -1.284, 9.961], [-25.62, -5.558, 9.962], [-1.699, 2.985, 9.962], [-9.302, -1.284, 9.962], [-18.125, -3.598, 9.975], [-26.845, -3.598, 9.976], [-1.807, 0.673, 9.974], [-10.527, 0.677, 9.976], [-23.232, -4.948, 9.976], [-31.95, -4.95, 9.977], [-6.915, -0.673, 9.974], [-15.632, -0.673, 9.975], [-21.804, -3.412, 10.985], [-29.406, -7.687, 10.986], [-5.485, 0.865, 10.983], [-13.085, -3.409, 10.986], [-20.672, -0.863, 10.983], [-28.272, -5.137, 10.984], [-4.355, 3.408, 10.984], [-11.954, -0.863, 10.984], [-19.43, -2.799, 10.991], [-28.151, -2.8, 10.991], [-3.118, 1.469, 10.991], [-11.832, 1.474, 10.993], [-23.042, -1.471, 10.992], [-30.647, -5.749, 10.998], [-6.728, 2.804, 10.986], [-14.325, -1.469, 10.991], [-23.86, -5.135, 12.114], [-32.588, -5.134, 12.126], [-7.545, -0.857, 12.11], [-16.263, -0.859, 12.112], [-17.492, -3.414, 12.12], [-26.211, -3.412, 12.121], [-1.179, 0.854, 12.108], [-9.895, 0.859, 12.122], [-18.565, -1.39, 12.539], [-26.164, -5.662, 12.54], [-2.228, 2.882, 12.594], [-9.844, -1.39, 12.543], [-23.938, -2.887, 12.597], [-31.521, -7.155, 12.553], [-7.622, 1.391, 12.59], [-15.218, -2.882, 12.596], [-22.344, -1.275, 13.06], [-29.943, -5.55, 13.063], [-6.035, 3.009, 13.049], [-13.625, -1.265, 13.06], [-20.13, -3.002, 13.049], [-27.729, -7.272, 13.049], [-3.816, 1.265, 13.057], [-11.41, -3.004, 13.053], [-20.035, -0.7, 13.275], [-27.634, -4.97, 13.277], [-3.717, 3.576, 13.282], [-11.313, -0.704, 13.278], [-22.452, -3.586, 13.277], [-30.052, -7.851, 13.282], [-6.133, 0.698, 13.279], [-13.731, -3.584, 13.273], [-58.936, -9.32, 15.281], [-54.93, -7.94, 16.211], [-51.322, -5.094, 15.268], [-46.635, -7.022, 16.202], [-42.55, -5.028, 15.265], [-38.746, -1.83, 16.194], [-33.98, -3.259, 15.28], [-63.445, -8.191, 16.194], [-61.112, -9.898, 19.849], [-57.734, -6.802, 19.601], [-52.486, -9.04, 19.822], [-49.089, -5.856, 19.811], [-45.018, -3.752, 19.612], [-40.5, -4.992, 19.751], [-36.577, -2.945, 19.843], [-32.113, -4.369, 19.783], [-58.699, -10.794, 23.663], [-55.039, -8.123, 23.663], [-51.379, -5.452, 23.663], [-46.6, -7.055, 23.663], [-42.94, -4.384, 23.663], [-39.28, -1.713, 23.663], [-34.501, -3.315, 23.663], [-63.478, -9.191, 23.663], [-61.088, -9.992, 27.411], [-57.428, -7.322, 27.411], [-52.649, -8.924, 27.411], [-48.989, -6.253, 27.411], [-45.329, -3.582, 27.411], [-40.55, -5.185, 27.411], [-36.89, -2.514, 27.411], [-32.111, -4.117, 27.411]]}, "structure_relaxed_by_DFT": {"cell_angstrom": [[-1.119, 4.273, 0.0], [-32.637, -8.547, 0.0], [0.0, 0.0, 32.911]], "elements": ["W", "W", "W", "W", "W", "W", "W", "W", "B", "B", "B", "B", "B", "B", "B", "B", "W", "W", "W", "W", "W", "W", "W", "W", "B", "B", "B", "B", "B", "B", "B", "B", "W", "W", "W", "W", "W", "W", "W", "W", "B", "B", "B", "B", "B", "B", "B", "B", "W", "W", "W", "W", "W", "W", "W", "W", "B", "B", "B", "B", "B", "B", "B", "B", "W", "W", "W", "W", "W", "W", "W", "W", "B", "B", "B", "B", "B", "B", "B", "B", "W", "W", "W", "W", "W", "W", "W", "W", "B", "B", "B", "B", "B", "B", "B", "B", "W", "W", "W", "W", "W", "W", "W", "W", "B", "B", "B", "B", "B", "B", "B", "B", "W", "W", "W", "W", "W", "W", "W", "W", "B", "B", "B", "B", "B", "B", "B", "B", "K", "K", "K", "K", "K", "K", "K", "K", "K", "K", "K", "K", "K", "K", "K", "K", "K", "K", "K", "K", "K", "K", "K", "K", "K", "K", "K", "K", "K", "K", "K", "K"], "positions_angstrom": [[-24.491, -2.986, 5.686], [-32.091, -7.26, 5.686], [-8.173, 1.287, 5.686], [-15.772, -2.986, 5.686], [-17.98, -1.284, 5.686], [-25.58, -5.558, 5.686], [-1.662, 2.989, 5.686], [-9.262, -1.284, 5.686], [-18.068, -3.57, 5.5], [-26.786, -3.57, 5.5], [-1.749, 0.703, 5.5], [-10.468, 0.703, 5.5], [-23.286, -4.975, 5.501], [-32.004, -4.975, 5.501], [-6.967, -0.702, 5.501], [-15.686, -0.702, 5.501], [-21.85, -3.428, 6.635], [-29.45, -7.702, 6.635], [-5.532, 0.845, 6.635], [-13.131, -3.428, 6.635], [-20.624, -0.843, 6.636], [-28.224, -5.117, 6.636], [-4.306, 3.43, 6.636], [-11.905, -0.843, 6.636], [-19.586, -2.877, 6.113], [-28.305, -2.877, 6.113], [-3.267, 1.396, 6.113], [-11.986, 1.396, 6.113], [-21.764, -5.667, 6.105], [-30.483, -5.667, 6.105], [-5.445, -1.394, 6.105], [-14.164, -1.394, 6.105], [-23.933, -5.141, 7.755], [-32.652, -5.141, 7.755], [-7.615, -0.868, 7.755], [-16.333, -0.868, 7.755], [-17.424, -3.406, 7.755], [-26.142, -3.406, 7.755], [-1.105, 0.868, 7.755], [-9.824, 0.868, 7.755], [-18.682, -1.468, 7.761], [-26.282, -5.741, 7.761], [-2.363, 2.806, 7.761], [-9.963, -1.468, 7.761], [-23.794, -2.806, 7.761], [-31.393, -7.08, 7.761], [-7.475, 1.467, 7.761], [-15.075, -2.806, 7.761], [-21.264, -5.568, 8.805], [-29.982, -5.568, 8.805], [-4.945, -1.295, 8.805], [-13.664, -1.295, 8.805], [-20.092, -2.978, 8.805], [-27.692, -7.252, 8.805], [-3.774, 1.295, 8.805], [-11.374, -2.978, 8.805], [-18.868, -4.941, 8.805], [-27.587, -4.941, 8.805], [-2.549, -0.668, 8.805], [-11.268, -0.668, 8.805], [-22.488, -3.606, 8.805], [-30.088, -7.879, 8.805], [-6.17, 0.668, 8.805], [-13.769, -3.606, 8.805], [-24.467, -2.994, 9.956], [-32.068, -7.27, 9.958], [-8.151, 1.28, 9.953], [-15.749, -2.993, 9.955], [-18.006, -1.277, 9.957], [-25.607, -5.551, 9.958], [-1.689, 2.99, 9.954], [-9.289, -1.278, 9.957], [-18.113, -3.592, 9.975], [-26.832, -3.593, 9.976], [-1.796, 0.676, 9.978], [-10.515, 0.681, 9.976], [-23.243, -4.953, 9.984], [-31.963, -4.957, 9.98], [-6.926, -0.678, 9.98], [-15.643, -0.678, 9.984], [-21.786, -3.407, 10.973], [-29.393, -7.684, 10.976], [-5.472, 0.867, 10.969], [-13.068, -3.403, 10.974], [-20.681, -0.864, 10.968], [-28.284, -5.138, 10.971], [-4.369, 3.402, 10.971], [-11.963, -0.865, 10.97], [-19.436, -2.796, 10.983], [-28.16, -2.799, 10.982], [-3.132, 1.464, 10.974], [-11.839, 1.476, 10.983], [-23.021, -1.465, 10.974], [-30.635, -5.748, 10.984], [-6.711, 2.806, 10.968], [-14.304, -1.462, 10.972], [-23.85, -5.128, 12.119], [-32.583, -5.124, 12.124], [-7.536, -0.849, 12.114], [-16.253, -0.85, 12.12], [-17.496, -3.434, 12.117], [-26.217, -3.432, 12.118], [-1.19, 0.836, 12.108], [-9.898, 0.842, 12.118], [-18.6, -1.414, 12.5], [-26.191, -5.682, 12.506], [-2.21, 2.874, 12.653], [-9.874, -1.411, 12.516], [-23.972, -2.896, 12.674], [-31.506, -7.15, 12.538], [-7.645, 1.384, 12.662], [-15.256, -2.89, 12.683], [-22.359, -1.301, 13.079], [-29.945, -5.567, 13.081], [-6.037, 2.99, 13.057], [-13.641, -1.288, 13.076], [-20.149, -3.001, 13.065], [-27.741, -7.266, 13.069], [-3.816, 1.272, 13.073], [-11.427, -3.003, 13.07], [-20.068, -0.71, 13.251], [-27.659, -4.977, 13.255], [-3.734, 3.557, 13.265], [-11.347, -0.712, 13.256], [-22.442, -3.583, 13.258], [-30.033, -7.855, 13.265], [-6.114, 0.708, 13.265], [-13.723, -3.571, 13.259], [-58.943, -9.416, 15.302], [-55.028, -7.889, 16.221], [-51.378, -5.176, 15.307], [-46.563, -7.138, 16.23], [-42.582, -4.992, 15.3], [-38.738, -1.79, 16.228], [-33.924, -3.234, 15.299], [-63.408, -8.293, 16.225], [-61.059, -9.879, 19.894], [-57.608, -6.88, 19.778], [-52.532, -8.963, 19.846], [-49.068, -6.017, 19.831], [-45.141, -3.75, 19.805], [-40.526, -5.106, 19.783], [-36.639, -2.898, 19.893], [-32.087, -4.277, 19.855], [-58.684, -10.795, 23.682], [-55.024, -8.124, 23.682], [-51.364, -5.454, 23.682], [-46.585, -7.056, 23.682], [-42.925, -4.385, 23.682], [-39.265, -1.714, 23.682], [-34.486, -3.317, 23.682], [-63.464, -9.193, 23.682], [-61.074, -9.994, 27.431], [-57.414, -7.323, 27.431], [-52.635, -8.926, 27.431], [-48.975, -6.255, 27.431], [-45.315, -3.584, 27.431], [-40.536, -5.186, 27.431], [-36.876, -2.516, 27.431], [-32.097, -4.118, 27.431]]}, "work_of_adhesion_is_capped": "The calculated work to part is larger than the metal's own work of cohesion, so the work of adhesion is the latter. The work to part is the interface's, and a margin of under about 0.1 J/m² doesn't settle which would break first.", "notes_on_the_results": {"warnings": ["The first layer's atoms have moved sideways against one another by 0.6 Å in rms, so that layer has turned or rearranged under the rest of the film, and the results are for that structure. In PET-MAD this placing takes 0.92 J/m² to part, against a median of 0.92 for all 16."]}, "run_times": ["search of a film's placings with PET-MAD (160 atoms): 171 s on 16 vCPUs (AMD EPYC).", "r²SCAN+rVV10 relaxation of a slab, 5 runs (32 to 160 atoms): 63 to 708 s each on 16 vCPUs (AMD EPYC, Intel Xeon)."]}